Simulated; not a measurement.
{"formula": "YAgBi2S5", "space_group": "Cmc2_1", "property": "Bader charges", "method": {"name": "r²SCAN+rVV10, with Bader's analysis of the density", "program": "our DFT code", "known_error": "In our tests on over 100 crystals, our DFT code's and VASP's mean charges of an element differed by 0.01 e in the median, and by about 0.3 e at most, in perchlorates, where our DFT code's match a calculation with all the electrons."}, "notes": ["Sites are numbered by element in the order of the structure's list, and are given only where an element's atoms differ by 0.05 e or more.", "A Bader charge is not an oxidation state: in a salt it's usually smaller, and in an alloy it also counts how the atoms share the space.", "Our own script averages the atoms' charges, and gives any maximum of the density on a bond between two like atoms of a non-metal or metalloid to those atoms.", "The values leave out spin–orbit coupling.", "The remaining notes are on the crystal's structure and ground state.", "The ground state's two gaps alone don't show whether spin–orbit coupling has inverted the bands.", "r²SCAN+rVV10 puts Cu's and Ag's filled d levels too high, so such a compound's gap is typically 0.6 to 1.1 eV too narrow, and can close.", "With spin–orbit coupling a gap in r²SCAN+rVV10 is usually too narrow, unless the bands are inverted, so it needn't be nearer the real one than the gap without."], "caution": "The crystal's structure or ground state is in some doubt; see the notes after the results.", "values": {"mean_charges_e": {"Ag": 0.38, "Y": 2.0, "Bi": 1.34, "S": -1.01}, "charges_of_unlike_sites_e": {"Bi1": 1.38, "Bi2": 1.31, "S1": -0.86, "S2": -0.99, "S3": -1.22, "S4": -1.1, "S5": -0.91}, "mean_basin_volumes_Å3": {"Ag": 20.3, "Y": 14.6, "Bi": 24.3, "S": 27.3}}, "structure": {"cell": {"a": 4.001, "b": 17.246, "c": 12.739}, "sites": [["Ag", "4a", 0, 0.0488, 0], ["Y", "4a", 0, 0.2949, 0.4636], ["Bi", "4a", 0, 0.3635, 0.7813], ["Bi", "4a", 0, 0.3932, 0.1983], ["S", "4a", 0, -0.0064, 0.1751], ["S", "4a", 0, 0.1368, 0.4231], ["S", "4a", 0, 0.1953, 0.1046], ["S", "4a", 0, 0.2141, 0.8092], ["S", "4a", 0, 0.4433, 0.3885]], "relaxed_in": "r²SCAN+rVV10", "starting_structure": "a calculated one from the Alexandria database"}, "ground_state": {"method": "r²SCAN+rVV10", "program": "our DFT code", "energy_above_hull_meV_per_atom": 62, "magnetic_order": "none"}, "notes_on_the_results": {"notes": ["The remaining notes are on the crystal's structure and ground state.", "The crystal's relaxation moved far from the starting structure."]}, "run_times": {"this_property": ["Our DFT code, r²SCAN+rVV10 single point with Bader charges (18 atoms, 120 k-points): 20 s on 16 vCPUs (AMD EPYC)."]}}